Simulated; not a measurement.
{"formula": "VSbSe3", "space_group": "Pnma", "property": "band gap", "method": {"name": "HSE06, without phonons or spin–orbit coupling, but for the values that name the coupling", "program": "dft", "known_error": "In our tests on 44 magnetic insulators of 3d metals, HSE06 missed the measured gap, mostly an edge of absorption, by 0.7 eV on average, and was usually too wide."}, "notes": ["HSE06 can open a false gap in a magnetic chalcogenide, pnictide or intermetallic compound of V, Cr, Fe, Co or Ni that is really a metal, or make a real gap far too wide: in one of our tests three times the measured one.", "That is with the moments along c, and is only an estimate, since a magnet's band edges may be other states in the two methods.", "The remaining notes are on the crystal's structure and ground state.", "r²SCAN+rVV10 can choose the wrong magnetic order, or give one to a crystal that really has none."], "values": {"band_gap_eV": 0.79, "gap_type": "direct", "valence_top_at": "Γ", "conduction_bottom_at": "Γ", "least_direct_gap_eV": 0.79, "band_gap_with_spin_orbit_eV": 0.77}, "structure": {"cell": {"a": 8.82, "b": 3.808, "c": 14.152}, "sites": [["V", "4c", 0.1309, 0.25, 0.0388], ["Sb", "4c", 0.0265, 0.25, 0.6478], ["Se", "4c", 0.0163, 0.25, 0.8838], ["Se", "4c", 0.1773, 0.25, 0.4875], ["Se", "4c", 0.281, 0.25, 0.201]], "relaxed_in": "r²SCAN+rVV10", "starting_structure": "a calculated one from the Alexandria database"}, "ground_state": {"method": "r²SCAN+rVV10", "program": "dft", "energy_above_hull_meV_per_atom": 0, "band_gap_eV": 0.59, "band_gap_with_spin_orbit_eV": 0.57, "magnetic_order": "ferromagnetic"}, "notes_on_the_results": {"notes": ["Both edges belong to the majority spin.", "The gap with spin–orbit coupling is HSE06's, less the 0.02 eV that the coupling takes from the gap in r²SCAN+rVV10 on this structure."]}, "run_times": {"this_property": ["HSE06 single point with band energies, 2 runs (20 atoms, 24 k-points, bands at 5 k-points, spin-polarised): 71 to 85 s each on 32 vCPUs (AMD EPYC).", "PBEsol+U single point, 2 runs (20 atoms, 6 k-points, spin-polarised): 9 to 15 s each on 4 vCPUs (AMD EPYC).", "PBEsol+U search for the lowest filling of the orbitals (20 atoms, 6 k-points, spin-polarised, light settings): 4.0 min on 4 vCPUs (AMD EPYC).", "Together these used 1.7 vCPU-hours."]}}